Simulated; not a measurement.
{"formula": "K3ZnBr5", "space_group": "I4/mcm", "property": "relaxed structure and formation energy", "method": {"name": "r²SCAN+rVV10", "program": "dft"}, "notes": ["A learned potential took the relaxation's first steps, and DFT finished it. No distortion of lower symmetry was looked for, except any that an order of spins or orbitals brings, so the crystal may be unstable against one.", "The hull is built from a list of measured and predicted phases of these elements, in the same method. Most of those were relaxed by a learned potential and then loosely by DFT, which in a few left the potential's cell as it was.", "A label such as K1 counts that element's sites, in the structure's order.", "The formation energy is relative to bcc K, hcp Zn and solid Br₂.", "Our list of phases has no other structure of this formula, so none was compared.", "The gap of a halide in r²SCAN+rVV10 is typically 25 to 35% too narrow, by our tests."], "values": {"formation_energy_eV_per_atom": -1.676, "energy_above_hull_meV_per_atom": 7, "cohesive_energy_eV_per_atom": 2.99, "band_gap_eV": 4.07, "gap_is_direct": false, "least_direct_gap_eV": 4.24, "density_g_per_cm3": 3.46, "volume_Å3_per_atom": 31.0, "magnetic_order": "none", "dimensions_of_bonding": 3, "is_polar": false, "nearest_neighbours_Å": {"Zn–Br": 2.39, "K–Br": 3.22}, "neighbours": {"K1": "10 Br (8 at 3.63 and 2 at 3.66 Å)", "K2": "8 Br (2 at 3.22, 2 at 3.30 and 4 at 3.46 Å)", "Zn": "4 Br at 2.39 Å [ZnBr₄ tetrahedron, angles 104 to 112°]", "Br1": "6 K (4 at 3.30 and 2 at 3.66 Å)", "Br2": "1 Zn at 2.39 Å and 5 K (1 at 3.22, 2 at 3.46 and 2 at 3.63 Å)"}, "shortest_distances_of_other_pairs_Å": {"K–K": 3.84}, "lowest_mixture_of_other_formulas": [{"formula": "K2ZnBr4", "space_group": "P2_1", "share_of_atoms": 0.778, "formation_energy_eV_per_atom": -1.598, "structure_is_from": "the Materials Project"}, {"formula": "KBr", "space_group": "Fm-3m", "share_of_atoms": 0.222, "formation_energy_eV_per_atom": -1.979, "structure_is_from": "the Materials Project"}], "energy_above_that_mixture_meV_per_atom": 7}, "structure": {"cell": {"a": 8.735, "c": 14.628}, "sites": [["K", "4a", 0, 0, 0.25], ["K", "8h", 0.1555, 0.6555, 0], ["Zn", "4b", 0, 0.5, 0.25], ["Br", "4c", 0, 0, 0], ["Br", "16l", 0.1523, 0.6523, 0.351]], "relaxed_in": "r²SCAN+rVV10", "before_relaxation": {"source": "a calculated one from the Alexandria database", "space_group": "I4/mcm", "cell": {"a": 9.091, "c": 14.899}, "sites": [["K", "4a", 0, 0, 0.25], ["K", "8h", 0.1607, 0.6607, 0], ["Zn", "4b", 0, 0.5, 0.25], ["Br", "4c", 0, 0, 0], ["Br", "16l", 0.1482, 0.6482, 0.3506]]}}, "notes_on_the_results": {"notes": ["The relaxed crystal is itself among the listed phases, one built by analogy with a form of Cs₃ZnBr₅.", "No moments survive from a start with parallel spins.", "The band gap is indirect, from the zone-boundary point k = (0, 0, 1) to Γ. The least direct gap lies at Γ. Here k is in the reciprocal axes of the conventional cell."], "on_the_method": {"known_error": "On compounds with a large volume per atom in our tests, it missed measured formation enthalpies by 0.06 eV per atom and volumes by 1.7% on average. Its competing phases and elements may have used any of our builds. Put on one zero, their energies agreed within 0.13 meV per atom in nine of ten, but about one magnetic run in fifty ended in another state."}}, "run_times": {"relaxation_and_ground_state": ["The learned potential PET-MAD, first guess at the structure, which DFT may not use (18 atoms): 15 s on 4 vCPUs (AMD EPYC).", "r²SCAN+rVV10 single point, 2 runs (18 atoms): 20 s (16 k-points, spin-polarised) and 27 s (75 k-points) on 4 vCPUs (Intel Xeon).", "r²SCAN+rVV10 relaxation (18 atoms, 16 k-points, 6 steps): 22 s on 16 vCPUs (Intel Xeon).", "r²SCAN+rVV10 single point with band energies (18 atoms, 16 k-points, bands at 38 k-points): 10 s on 16 vCPUs (Intel Xeon).", "r²SCAN+rVV10 single point with band energies (18 atoms, 16 k-points, bands at 12 k-points): 15 s on 4 vCPUs (Intel Xeon).", "Together these used 14 vCPU-minutes."]}}